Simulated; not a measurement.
{"formula": "AgScS2", "space_group": "C2/m", "property": "lattice thermal conductivity", "of": {"temperature_K": 600}, "method": {"name": "the phonons' Boltzmann equation by relaxation times, with three-phonon and isotope scattering, and wave-like tunnelling between branches, on forces from r²SCAN", "program": "The DFT code and phono3py 4.13, with our own scripts for the force constants", "known_error": "In our tests near 300 K, some in PBEsol, crystals that were too anharmonic for this method or had imaginary modes came out at 0.3 to 4 times the measured value."}, "notes": ["The crystal is taken as perfectly ordered, and any mixing of its elements on one kind of site, as in a solid solution, would usually lower the conductivity, and greatly if their masses differ widely.", "Wavevectors q are in the reciprocal axes of the conventional cell.", "The remaining notes are on the crystal's structure and ground state.", "r²SCAN puts Cu's and Ag's filled d levels too high, so such a compound's gap is typically 0.6 to 1.1 eV too narrow, and can close."], "caution": "Some of these results are doubtful; see the notes after them.", "structure": {"cell": {"a": 14.095, "b": 3.744, "c": 6.524, "beta": 101.1}, "sites": [["Ag", "4i", 0.0263, 0, 0.2338], ["Sc", "4i", 0.2538, 0, 0.2495], ["S", "4i", 0.1476, 0, 0.8785], ["S", "4i", 0.3521, 0, 0.6253]], "relaxed_in": "r²SCAN", "starting_structure": "a calculated one from the Alexandria database"}, "values": {"conductivity_W_per_m_K": null}, "ground_state": {"method": "r²SCAN", "program": "dft", "energy_above_hull_meV_per_atom": 0, "magnetic_order": "none"}, "notes_on_the_results": {"notes": ["The conductivity isn't settled, since the fitted force constants give imaginary phonons, among them one of 4i cm⁻¹ at q = (0, 1/3, 1/2) (in the Brillouin zone of C2/m), moving the atoms mostly along c, with 99% of its kinetic energy on Ag, which may be the fit's error or a real instability.", "With the imaginary modes simply left out, phono3py gives 0.75 W/(m K) at 600 K, as a mean over directions, with principal values from 0.47 to 0.89. That is by relaxation times and tunnelling, and without four-phonon scattering. It may be far off, and counts as no value. In our test in DFT, five real crystals with modes of up to 110i cm⁻¹ came out at 0.3 to 1.9 times their measured conductivities.", "In its harmonic spectrum, by frozen waves, a mode at Γ or on the zone's boundary is too soft, beside the calculation's noise, to be sure of its frequency or that it's real."]}, "run_times": {"this_property": ["Drawing of randomly displaced supercells: 2 s on 4 vCPUs (AMD EPYC).", "r²SCAN single point, 110 runs: from 15 s (24 atoms, 12 k-points) to 33 s (40 atoms, 2×2×2 k-mesh) on 4 vCPUs (AMD EPYC), summing to 46 min.", "r²SCAN single point, 72 runs: from 8 s (32 atoms, 18 k-points) to 36 s (40 atoms, 12 k-points) on 16 vCPUs (AMD EPYC), summing to 15 min.", "r²SCAN DFPT permittivity and Born charges with their ground state (8 atoms, 96 k-points, further k-points of its own for the field's response): 30 s on 16 vCPUs (AMD EPYC).", "phono3py, harmonic phonons, after a fit of force constants to given forces (8 atoms, 1,350 q-points): 65 s on 16 vCPUs (AMD EPYC).", "phono3py, phonon Boltzmann transport by relaxation times with three-phonon scattering, after a fit of force constants to given forces (8 atoms, 1,350 q-points): 4.0 min on 16 vCPUs (AMD EPYC).", "Together these used 8.5 vCPU-hours."]}}